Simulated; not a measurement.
{"formula": "ZnSnAs2", "space_group": "I-42d", "property": "the elastic constants, and the bulk, shear and Young's moduli", "method": {"name": "small strains, starting from the crystal as relaxed in OFR2", "program": "VASP 6.6.1", "run_in": "OFR2", "as_run": ["VASP strained the relaxed crystal, in OFR2."], "in_general": "The cell is strained slightly along each independent direction, its atoms are relaxed, and the elastic constants are read from the stresses, in the ground state's own method and magnetic order. The moduli are Hill's means for a dense polycrystal at 0 K. They say how a perfect crystal gives at first, and nothing of when it yields or breaks. Our DFT code, VASP or ABINIT gives the forces and stresses, and our own scripts fit the constants to them. Outside our DFT code they also relax the atoms, and they correct VASP's stress for its cutoff."}, "notes": ["VASP strained the relaxed crystal, in OFR2."], "structure": {"cell": {"a": 5.824, "c": 11.696}, "sites": [["Zn", "4a", 0, 0, 0], ["Sn", "4b", 0, 0, 0.5], ["As", "8d", 0.2248, 0.25, 0.125]], "relaxed_in": "OFR2", "starting_structure": "a measured one from the Crystallography Open Database"}, "values": {"bulk_modulus_in_GPa": 62, "shear_modulus_in_GPa": 35, "Young's_modulus_in_GPa": 88}, "notes_on_the_results": {"notes": ["Elastic constants in GPa (atoms relaxed under strains of about 1%, x along a and y in the plane of a and b): C₁₁ = 93.0, C₁₂ = 48.6, C₁₃ = 46.3, C₃₃ = 91.9, C₄₄ = 45.8, C₆₆ = 45.7.", "A polycrystal, by Hill's mean: bulk modulus 62.2 GPa, shear modulus 34.6 GPa, Young's modulus 87.5 GPa, Poisson's ratio 0.27."]}, "run_times": {"this_calculation": ["The learned potential PET-OMat, finite-difference Hessian to precondition DFT's relaxation, 4 runs (8 atoms): 8 to 9 s each on 4 vCPUs (AMD EPYC), summing to 35 s.", "VASP, OFR2 relaxation in a fixed cell for the elastic constants, 4 runs (8 atoms, 12×12×12 k-mesh): from 12 min to 57 min (both of those: 3 steps) on 32 vCPUs, summing to 2.1 h.", "Together these used 67 vCPU-hours."]}}